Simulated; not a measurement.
{"formula": "C7H15B10CoS2", "space_group": "P-1", "property": "effective masses", "method": {"name": "r²SCAN+rVV10 without spin–orbit coupling or phonons, as the bare bands' conductivity masses, averaged over each edge's carriers at 300 K", "program": "The DFT code and BoltzTraP2 26.3.1"}, "notes": ["A carrier's mass is the harmonic mean over directions.", "The distance to the next band is the least at one k-point, among the states within 0.1 eV of the edge.", "A density-of-states mass is that of one band with both spins which would hold as many carriers.", "The moments are held in their order, which a real crystal may have lost at 300 K. Another order, even of nearly the same energy, can halve or double a heavy mass.", "Values are capped at 50 mₑ. A heavier mass is only rough, and the interpolation's noise can make it far too light.", "Coordinates of k are in the reciprocal axes of the conventional cell.", "The remaining notes are on the crystal's structure and ground state.", "Without a U, the gap in r²SCAN+rVV10 of a compound with moments on an open d shell can be several times too narrow.", "r²SCAN+rVV10 can choose the wrong magnetic order, or give one to a crystal that really has none."], "caution": "Some of these results are doubtful; see the notes after them.", "values": {"electron_mass_mₑ": "over 50", "electron_masses_by_direction_mₑ": {"along [11−1]": 34, "at 13° from [101]": "over 50", "at 14° from [1−10]": "over 50"}, "electron_density_of_states_mass_mₑ": 12, "effective_density_of_conduction_states_at_300_K_per_cm3": 9.8e+20, "conduction_bottom_at": "zone-boundary point k = (0.5, 0.5, 0)", "distance_to_the_next_conduction_band_of_its_spin_eV": 0.08, "distance_to_the_conduction_bottom_of_the_other_spin_eV": 0.32, "hole_mass_mₑ": "over 50", "hole_masses_by_direction_mₑ": {"at 7° from [11−1]": 30, "at 4° from [101]": "over 50", "at 5° from [1−10]": "over 50"}, "hole_density_of_states_mass_mₑ": 12, "effective_density_of_valence_states_at_300_K_per_cm3": 1.1e+21, "valence_top_at": "zone-boundary point k = (0, 0.5, 0)", "distance_to_the_next_valence_band_of_its_spin_eV": 0.26, "distance_to_the_valence_top_of_the_other_spin_eV": 0.02}, "structure": {"cell": {"a": 7.034, "b": 10.259, "c": 11.117, "alpha": 62.36, "beta": 82.03, "gamma": 84.54}, "sites": [["Co", "1a", 0, 0, 0], ["Co", "1h", 0.5, 0.5, 0.5], ["B", "2i", -0.0004, 0.2472, 0.3448], ["B", "2i", 0.0557, 0.4365, 0.2547], ["B", "2i", 0.0959, 0.3244, 0.1704], ["B", "2i", 0.1102, 0.3288, 0.424], ["B", "2i", 0.1798, 0.1472, 0.2896], ["B", "2i", 0.19, 0.1519, 0.4455], ["B", "2i", 0.2687, 0.4532, 0.1428], ["B", "2i", 0.3447, 0.2747, 0.1634], ["B", "2i", 0.4034, 0.1682, 0.3334], ["B", "2i", 0.4591, 0.3561, 0.241], ["C", "2i", 0.1569, 0.1202, 0.8198], ["C", "2i", 0.1835, 0.9668, 0.8585], ["C", "2i", 0.2138, 0.145, 0.9255], ["C", "2i", 0.256, 0.8969, 0.9883], ["C", "2i", 0.275, 0.0069, 0.0298], ["C", "2i", 0.2764, 0.4443, 0.2994], ["C", "2i", 0.3523, 0.2821, 0.4078], ["H", "2i", 0.0022, 0.343, 0.0822], ["H", "2i", 0.0523, 0.4609, 0.7671], ["H", "2i", 0.0532, 0.3582, 0.5137], ["H", "2i", 0.0957, 0.2019, 0.7296], ["H", "2i", 0.1608, 0.7903, 0.6161], ["H", "2i", 0.1466, 0.9119, 0.8028], ["H", "2i", 0.147, 0.0355, 0.29], ["H", "2i", 0.177, 0.0536, 0.5574], ["H", "2i", 0.2042, 0.2488, 0.9291], ["H", "2i", 0.2835, 0.7804, 0.0482], ["H", "2i", 0.3034, 0.5661, 0.0448], ["H", "2i", 0.3193, 0.9879, 0.126], ["H", "2i", 0.4298, 0.2578, 0.0716], ["H", "2i", 0.3854, 0.5984, 0.7806], ["H", "2i", 0.4684, 0.9195, 0.6293], ["S", "2i", 0.3447, 0.5949, 0.3211], ["S", "2i", 0.4901, 0.2762, 0.5334]], "relaxed_in": "r²SCAN+rVV10", "starting_structure": "a measured one from the Crystallography Open Database"}, "ground_state": {"method": "r²SCAN+rVV10", "program": "dft", "energy_above_hull_meV_per_atom": 202, "magnetic_order": "ferromagnetic", "kind_of_order_is_decided_in_this_method": false}, "notes_on_the_results": {"notes": ["Electrons, whose edge lies at the zone-boundary point k = (0.5, 0.5, 0): 33.5 mₑ along [11−1], 680 at 13° from [101] and 3800 at 14° from [1−10], with a harmonic mean of 95. Their density-of-states mass, that of one band with both spins which would hold as many carriers as all their valleys do, is 11.5 mₑ. At the edge's own wavevector, the next band of its spin lies 0.09 eV higher. Among the states within 0.1 eV of the edge, that vertical distance falls to about 0.08 eV. The other spin's edge lies about 0.32 eV higher.", "Holes, whose edge lies at the zone-boundary point k = (0, 0.5, 0): 29.8 mₑ at 7° from [11−1], 110 at 4° from [101] and 320 at 5° from [1−10], with a harmonic mean of 66. Their density-of-states mass, that of one band with both spins which would hold as many carriers as all their valleys do, is 12.2 mₑ. At the edge's own wavevector, the next band of its spin lies 0.31 eV lower. Among the states within 0.1 eV of the edge, that vertical distance falls to about 0.26 eV. The other spin's edge lies about 0.02 eV lower.", "HSE06 puts the conduction bottom at zone-boundary point k = (0, 0.5, 0), so the electrons' masses may differ from these.", "HSE06 puts the valence top at zone-boundary point k = (0.5, 0.5, 0), so the holes' masses may differ from these.", "The remaining notes are on the crystal's structure and ground state.", "Its volume ends 7% smaller than in the measured structure from which it began. The calculation leaves out thermal and zero-point expansion.", "The magnetic order is undecided, since the lowest states are too close to rank with confidence. The spins lie 7.0 Å or more apart and hardly couple, so they would be paramagnetic at all but the lowest temperatures."], "on_the_method": {"known_error": "We have no test on magnets or on crystals of molecules or on bands as narrow as its electrons' and holes', whose masses depend strongly on the functional, and whose real carriers often hop as small polarons."}}, "run_times": {"this_property": ["r²SCAN+rVV10 single point with band energies, 5 runs (70 atoms, 96 k-points, spin-polarised): from 2.4 min (bands at 42 k-points) to 4.8 min (bands at 320 k-points) on 16 vCPUs, summing to 16 min.", "BoltzTraP2, band interpolation and Boltzmann transport (70 atoms, 8 bands, 42 irreducible k-points): 3 s on 4 vCPUs (Intel Xeon).", "Together these used 4.3 vCPU-hours."]}}